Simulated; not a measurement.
{"formula": "CaZr2TeO8", "space_group": "Cmmm", "property": "point defect", "of": {"defect": "N on O's site", "site": ["O", "4j", 0, 0.285, 0.5]}, "method": {"name": "r²SCAN supercell at one k-point, searched from several starting structures in PBEsol, corrected for its size, and set against HSE06's band edges", "program": "VASP 6.6.1, with our DFT code for the band edges and the permittivity, and pydefect 0.10.1 for the correction", "known_error": "Twenty-four acceptors' levels were 0.26 eV from measured ones on average, and mostly too deep; formation energies were 0.5 eV off for Schottky and Frenkel pairs, nearly all in halides, and a like calculation of neutral oxygen vacancies was 0.8 eV off."}, "notes": ["Charges from +1 to −1 were calculated, in a supercell of 48 atoms whose images lie 9.5 Å apart. There, at one mean-value k-point, away from Γ, VASP relaxed twelve defect structures with PBEsol, and then, with r²SCAN, the best at each charge that the defect held. A relaxation stops, often at its first step in the second functional, once it is predicted to gain under 4 meV more in the first or 8 meV in the second, and that gain is counted. One that runs out of steps may have up to 50 meV left. The size correction (after Kumagai and Oba) uses a static permittivity of 15.9 to 19.2 by axis. Of three sites it is on the one that is lowest at a charge of −1, by 0.13 and 0.64 eV in PBEsol. Its other charges were started only there, and on another site its levels may differ.", "Each charge's spin was chosen at a k-point that splits degenerate levels, and in PBEsol unless another came close there, so a higher one may be the true one. Only the nearest neighbours are listed, so longer bonds may be left out. HSE06 often makes so wide a gap too narrow, by a few tenths of an eV or, in the widest, by over 2 eV, so levels may lie further from one edge or both than is given, and one just inside the true gap may be missed. The edges' error also passes into the formation energies of charged states, and of those with a shallow or localised carrier.", "The remaining notes are on the crystal's structure and ground state.", "The gap in r²SCAN is typically 20 to 30% too narrow, by our tests."], "caution": "Some of these results are doubtful; see the notes after them.", "structure": {"cell": {"a": 6.759, "b": 6.889, "c": 6.605}, "sites": [["Ca", "2a", 0, 0, 0], ["Zr", "4l", 0, 0.5, 0.2442], ["Te", "2d", 0, 0, 0.5], ["O", "4i", 0, 0.3204, 0], ["O", "4j", 0, 0.285, 0.5], ["O", "8o", 0.195, 0, 0.2894]], "relaxed_in": "r²SCAN", "starting_structure": "a calculated one from the Alexandria database"}, "values": {"host_band_gap_eV": 3.94, "stable_charges": [1, 0, -1], "transition_levels": [{"charges": "+1/0", "above_valence_band_eV": 1.04, "below_conduction_band_eV": 2.89}, {"charges": "0/-1", "above_valence_band_eV": 2.37, "below_conduction_band_eV": 1.57}], "formation_energy_with_fermi_level_at_valence_band_top_eV": {"+1": 3.28, "0": 4.33, "-1": 6.69}, "formation_energy_with_fermi_level_in_mid_gap_eV": 4.33, "growth_for_these_energies": {"favours_the_defect": "most", "chemical_potentials_from_elements_at_0_K_eV": {"N": -1.03, "O": -1.15}, "in_equilibrium_with": ["the phases into which the crystal would decompose, in its place", "N₂ gas at 1000 K and 1 bar", "solid ZrO₂ from the Materials Project", "solid CaZrTeO₆ from our own calculations", "solid Ca₅Te₃O₁₄ from the Materials Project", "solid Ca₄Te₅O₁₄ from the Materials Project"]}, "unpaired_electrons": {"+1": 2, "0": 1, "-1": 0}, "capture_of_a_carrier": {"charge_before": -1, "captures": "hole", "zero_phonon_line_eV": 2.37, "relaxation_energy_eV": 1.21, "mean_phonon_energy_meV": 50, "huang_rhys_factor": 24.4, "classical_barrier_to_nonradiative_capture_eV": 0.28, "emission_peak_if_radiative_eV": 1.16, "emission_width_at_300_K_eV": 0.67}}, "ground_state": {"method": "r²SCAN", "program": "our DFT code", "energy_above_hull_meV_per_atom": 63, "magnetic_order": "none"}, "notes_on_the_results": {"notes": ["Aligned by the mean electrostatic potential, HSE06's valence-band top lies 0.80 eV below r²SCAN's, and its conduction-band bottom 0.34 eV above r²SCAN's, whose gap is 2.80 eV with the supercell's settings. These values leave out spin–orbit coupling, which hardly changes the ground state's gap. Unless it is said below, a deep level stays put while those edges move, so its depth changes by that edge's shift.", "At a charge of −1, it has 1 Te at 1.94 Å and 2 Zr at 2.15 Å, where O had 1 Te at 1.96 Å and 2 Zr at 2.25 Å. At a charge of 0, with one unpaired electron and 77% of the atoms' spin on one N, it has 1 Te at 2.01 Å and 2 Zr at 2.30 Å, where O had 1 Te at 1.96 Å and 2 Zr at 2.25 Å. At a charge of +1, with two unpaired electrons and 77% of the atoms' spin on one N, it has 1 Te at 2.08 Å and 2 Zr at 2.49 Å, where O had 1 Te at 1.96 Å and 2 Zr at 2.25 Å.", "These energies put the crystal 63 meV per atom above its competing phases of other formulas, so it is taken as level with them, which narrows the chemical potentials' range or fixes them.", "At a charge of −1 the defect can capture a hole from the valence-band top, which frees 2.37 eV. The atoms then move, by 2.7 amu^½ Å in mass-weighted distance, and give 1.21 eV to phonons, so the emission peaks at 1.16 eV. Of that relaxation, 0.42 eV is the correction for the cell's size, mostly for the ions' polarisation beyond it. The motion and its forces are only those within the cell. By the forces that set off that motion, the phonons' mean energy is 50 meV, and so the Huang–Rhys factor is 24. That makes the band 0.58 eV wide at half its height in the cold, and 0.67 eV at 300 K. The two states' parabolas cross 0.28 eV up, which is the classical barrier to capture without light. Any error in HSE06's gap passes into these energies. Stiff modes rule the phonons' mean energy, so the Huang–Rhys factor is a lower bound. The hole is taken from its band's edge, though by this method it first traps itself in this crystal, by 0.57 eV, which would lower the zero-phonon line by as much. In our tests in GaN, this method's emission peaks were 0.15 to 0.9 eV too low.", "N₂ and O₂ are taken as no richer than at 1000 K and 1 bar, and all else is at 0 K. No growth is in equilibrium with so unstable a crystal. Its own atoms' chemical potentials are on average 0.06 eV higher than those that are used, and one element's may be many times that, which would shift the formation energies, but not the levels."]}, "run_times": {"this_property": ["Our DFT code, r²SCAN single point (12 atoms, 72 k-points): 8 s on 4 vCPUs (Intel Xeon).", "Our DFT code, HSE06 single point (12 atoms, 64 k-points): 36 s on 16 vCPUs (Intel Xeon).", "Our DFT code, r²SCAN single point with band energies (12 atoms, 108 k-points, bands at 4 k-points): 10 s on 4 vCPUs (Intel Xeon).", "Our DFT code, r²SCAN DFPT Γ-point phonons, permittivity and Born charges with their ground state (12 atoms, 72 k-points, further k-points of its own for the field's response): 27 s on 16 vCPUs (AMD EPYC).", "pydefect, finite-size charge corrections, 12 runs: 2 to 3 s each on 4 vCPUs (AMD EPYC), summing to 28 s.", "Its runs, timed or not, include those on the perfect crystal, and any on an element, but not those behind its hull of competing phases."]}}